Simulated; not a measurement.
{"formula": "Al3.5In0.5C3", "space_group": "R-3m", "property": "random alloy", "of": {"alloy": "(Al1-xInx)4C3", "x": 0.125}, "method": {"name": "r²SCAN on a special quasirandom cell of 126 atoms, at 0 K and without the entropy of mixing; the gap is HSE06's without spin–orbit coupling, self-consistent on one k-point, plus what a dense mesh adds in the end members, and with degenerate band edges averaged", "program": "The DFT code, and icet 4.0 for the arrangement", "known_error": "In our tests on 150 semiconductors to which it gave 1 to 4 eV, HSE06 missed the measured gap by 0.3 eV on average, and was up to about 1 eV too narrow in ionic ones."}, "notes": ["The distances are means over each shared site's 4 nearest atoms.", "In is spread evenly over 2 kinds of site, though real atoms may prefer one.", "Coordinates of k are in the reciprocal axes of the conventional cell."], "caution": "Some of these results are doubtful; see the notes after them.", "values": {"band_gap_eV": 2.06, "band_gap_with_spin_orbit_eV": 2.06, "gap_type": null, "bowing_at_this_x_eV": null, "end_members_gaps_in_this_structure_eV": {"Al4C3": 2.15}, "mixing_energy_meV_per_atom": 48.4, "interaction_parameter_eV_per_shared_site": 0.774, "formation_energy_eV_per_atom": -0.033, "density_g_per_cm3": 3.68, "volume_Å3_per_atom": 12.11, "volume_above_vegards_law_percent": 0.3, "mean_nearest_neighbour_distances_Å": {"Al–C": 2.08, "In–C": 2.25}}, "structure": {"cell": {"a": 3.394, "c": 25.491}, "sites": [[{"Al": 0.875, "In": 0.125}, "6c", 0, 0, 0.1294], [{"Al": 0.875, "In": 0.125}, "6c", 0, 0, 0.2936], ["C", "3a", 0, 0, 0], ["C", "6c", 0, 0, 0.2172]], "relaxed_in": "r²SCAN", "starting_structure": "one between the relaxed Al4C3 and In4C3, both begun in the structure of Al4C3, which is a measured one from the Crystallography Open Database"}, "ground_state": {"method": "r²SCAN", "program": "dft", "energy_above_hull_meV_per_atom": 160}, "notes_on_the_results": {"notes": ["The conduction bottom has only 9% of its weight at zone-boundary point k = (0.5, 0, 0.5), unlike an end member's, so the gap counts as neither direct nor indirect. It may be narrower in a larger cell.", "The bowing has no value, since In4C3 has no gap in this structure.", "Among measured and predicted phases the hull is of Al4C3 (R-3m), In and C, and lies 112 meV per atom below the end members in this structure, from which the mixing energy is taken.", "The structure is the supercell's average, in Al4C3's symmetry, and the atoms lie up to 0.29 Å from its sites. A learned potential took the relaxation's first steps, and DFT finished it.", "The formation energy is relative to fcc Al, tetragonal In and graphite."]}, "run_times": {"this_property": ["r²SCAN single point, 2 runs (7 atoms): 3 s (121 k-points, spin-polarised) and 3 s (578 k-points) on 4 vCPUs (AMD EPYC).", "r²SCAN relaxation (7 atoms, 121 k-points, 5 steps): 3 s on 4 vCPUs (AMD EPYC).", "r²SCAN single point with band energies, 2 runs (7 atoms, 121 k-points): 3 s (bands at 95 k-points) and 9 s (bands at 22 k-points) on 4 vCPUs.", "The learned potential PET-MAD, first guess at the structure, which DFT may not use (7 atoms): 16 s on 4 vCPUs (AMD EPYC).", "r²SCAN single point, 6 runs (7 atoms): from 5 s (338 k-points, light settings) to 12 s (784 k-points) on 4 vCPUs (AMD EPYC), summing to 47 s.", "r²SCAN relaxation, 2 runs (5 steps): 7 s (7 atoms, 432 k-points) and 48 s (126 atoms, 2×2×2 k-mesh) on 16 vCPUs (AMD EPYC).", "r²SCAN single point with band energies, 3 runs (7 atoms): from 4 s (18 k-points, bands at 4 k-points) to 15 s (432 k-points, bands at 208 k-points) on 4 vCPUs (AMD EPYC), summing to 28 s.", "r²SCAN single point with band energies, 2 runs: 9 s (7 atoms, 432 k-points, bands at 713 k-points) and 20 s (126 atoms, 1 k-point, bands at 8 k-points) on 16 vCPUs (AMD EPYC).", "The learned potential PET-MAD, relaxations of the shaken end members, with the choice of their supercell (126 atoms): 67 s on 4 vCPUs (AMD EPYC).", "HSE06 single point with band energies, 3 runs (7 atoms, bands at 4 k-points): from 9 s (121 k-points) to 22 s (128 k-points) on 16 vCPUs (AMD EPYC), summing to 41 s.", "icet and the learned potential PET-MAD, search for a special quasirandom structure, and its relaxation to start DFT from (126 atoms): 41 s on 4 vCPUs (Intel Xeon).", "r²SCAN+SOC single point with band energies (7 atoms, 18 k-points, bands at 4 k-points): 6 s on 4 vCPUs (AMD EPYC).", "r²SCAN+SOC single point with band energies (126 atoms, 1 k-point, bands at 2 k-points): 42 s on 16 vCPUs (AMD EPYC).", "HSE06 single point with unfolded bands (126 atoms, 1 k-point, bands at 4 k-points): 12 min on 16 vCPUs (AMD EPYC).", "Together these used 4.3 vCPU-hours.", "Its runs, timed or not, include those on its pure end members."]}}